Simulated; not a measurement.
{"formula": "In7AlSb8", "space_group": "F-43m", "property": "electronic permittivity and Born charges", "method": {"name": "HSE06 perturbation theory, with the ions held, on the structure from r²SCAN+rVV10", "program": "dft", "known_error": "In our tests of HSE06 on 19 crystals without moments, the electronic permittivity was typically 2% from the measured one, and at worst 35% too low."}, "notes": ["The structure's stability wasn't tested in HSE06.", "The remaining notes are on the crystal's structure and ground state.", "The ground state's two gaps alone don't show whether spin–orbit coupling has inverted the bands.", "With spin–orbit coupling a gap in r²SCAN+rVV10 is usually too narrow, unless the bands are inverted, so it needn't be nearer the real one than the gap without."], "caution": "Some of these results are doubtful; see the notes after them.", "values": {"electronic_permittivity": null, "refractive_index": null, "principal_refractive_indices": null, "birefringence": null, "reflectance_below_the_gap": null, "electronic_polarisability_Å3_per_formula_unit": null, "electronic_permittivity_tensor": null, "born_charges_e": null}, "structure": {"cell": {"a": 12.947}, "sites": [["In", "4a", 0, 0, 0], ["In", "24g", 0.0008, 0.25, 0.25], ["Al", "4b", 0.5, 0.5, 0.5], ["Sb", "16e", 0.3792, 0.3792, 0.3792], ["Sb", "16e", 0.875, 0.875, 0.875]], "relaxed_in": "r²SCAN+rVV10", "starting_structure": "an ordered model of a disordered alloy, made by putting other elements into a structure from the Materials Project or the Crystallography Open Database and relaxing it with the learned potential PET-OMat"}, "ground_state": {"method": "r²SCAN+rVV10", "program": "dft", "energy_above_hull_meV_per_atom": 5, "magnetic_order": "none"}, "notes_on_the_results": {"notes": ["The numbers that follow are only as calculated, and are too unsure to count as results. The response to a field didn't converge with the k-points of our usual mesh, and no finer one was run.", "Electronic permittivity ε∞, with the ions held: 11.84. Well below the gap and above the vibrations, the mean gives a refractive index of 3.441.", "Born charges in e, as means over directions: In1 +2.27, In2 +2.33, Al +1.84, Sb1 −2.21, Sb2 −2.30.", "Where the gap without exact exchange is narrow or closed, as it is here, HSE06's electronic permittivity can be far off.", "Spin–orbit coupling more than halves the gap in r²SCAN+rVV10, so these values, which leave it out, may be far off.", "The remaining notes are on the crystal's structure and ground state.", "In r²SCAN+rVV10, a gap as narrow as this crystal's is often half the real one, or less."]}, "run_times": {"this_property": ["HSE06 single point (16 atoms, 16 k-points): 29 s on 16 vCPUs (AMD EPYC).", "HSE06 DFPT permittivity and Born charges with their ground state (16 atoms, 16 k-points): 5.2 min on 32 vCPUs (AMD EPYC).", "Together these used 2.9 vCPU-hours."]}}